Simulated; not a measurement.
{"title": "F₂ breaking the Ge–Si back bond of (*Si)₂(*SiH)GeH, on Si(100)-(2×1), with one H on each dimer atom", "sort": "cleavage of a back bond", "process": "chemical etching, by neutral molecules or atoms in a vacuum, with no ions, light or solvent", "equation": "(*Si)₂(*SiH)GeH + F₂(g) → (*Si)(*SiH)GeHF + *SiF", "notation": "A star marks an atom that is bound to the rest of the solid, a dot a dangling bond, and (g) one molecule or atom in the gas.", "surface": "Si(100)-(2×1), with one H on each dimer atom. Ge took the place of the reacting Si atom.", "molecules": ["F₂, fluorine"], "series": [{"series": "A molecule breaks one of a surface atom's bonds (the proton's relay: none; the surface: Si(100)-(2×1), with one H on each dimer atom; the site: 1; the bond: to *Si (a back bond); the atom's end groups: H; the atom's bonds to the solid: 3; the reacting element: Ge)", "what_changes": "the etchant", "here": "F₂"}, {"series": "A molecule breaks one of a surface atom's bonds (the etchant: F₂; the proton's relay: none; the surface: Si(100)-(2×1), with one H on each dimer atom; the site: 1; the atom's end groups: H; the atom's bonds to the solid: 3; the reacting element: Ge; the kind of bond: one to the solid)", "what_changes": "the bond", "here": "to *Si (a back bond)"}, {"series": "A molecule breaks one of a surface atom's bonds (the etchant: F₂; the proton's relay: none; the surface: Si(100)-(2×1), with one H on each dimer atom; the site: 1; the bond: to *Si (a back bond); the atom's end groups: H; the atom's bonds to the solid: 3)", "what_changes": "the reacting element", "here": "Ge"}], "method": {"slab": "The slab was cut from the bulk crystal, with 7 atomic layers and an H-capped back. The lowest 2 layers and their H are held. For this record DFT relaxed all but the 32 held atoms of the slab's 80 (GeSi₅₅H₂₄), in a periodic cell of 10.87 by 10.87 Å at 90° (1.18 nm²) that is 22.5 Å high.", "dft": "Plane-wave PAW DFT, with a cutoff of 570 eV (around which the plane waves fade out), a 2×2 mesh of k-points shifted from Γ by 0.5 and 0.5 of a step, Gaussian smearing of 0.01 eV and a dipole correction. Each gas is one molecule in a box, at the same cutoff. Structures were converged on r²SCAN+rVV10's own forces, to 0.03 eV/Å unless a doubt says otherwise, by our optimiser, in which a learned potential only chooses the next point. Each energy is then a single point with a search for lower electronic states, magnetic ones included. The values in HSE06-D3(BJ), rev-vdW-DF2, RPBE and ωB97M-V are such single points on r²SCAN+rVV10's structures, and not those methods' own minima or saddles. RPBE has no dispersion term, so can put a state that dispersion binds, as it does a large adsorbed molecule, far too high.", "search": "Paths were searched with the potential PET-MAD (PET-MAD-S 1.6, learned from r²SCAN without spin), with D3(BJ) added. From 2 choices of reacting atoms it relaxed 80 poses with the bonds half made, tried to climb from 16 of them to saddles, and drove the bonds from 26 other starts, and found 0 paths. A path, or another reaction altogether, may exist. Beside those counts, a second search from 40 new starts, with another learned potential, offered DFT no further path. Paths that begin after some other reaction were refused. That was so for 8 of the first search's tries, so another reaction may come first. Products with no other broken bond were also sought from every side of the bond. In a further try DFT led the etchant to the bond along 1 open line, which PET-MAD had helped to choose. On a line, one of the etchant's atoms was held near points 0.2 Å apart while the rest relaxed roughly, and was then let go. Saddles were sought freely from the humps of any line that ended as asked. Of 1 start, none gave the step's new bonds with no other change, and 1 took the etchant to another atom or bond.", "zero_point_terms": "They are harmonic, from the vibrations of 14 atoms at and around the reacting bonds, with all the others held."}, "known_errors": ["Where 17 saddles from the same search were set against experiments, mostly for small molecules on silicon and metals, r²SCAN+rVV10's energy from the gas was off by 0.38 eV on average (70% of their mean size), and too low in 16. Against seven measured activation energies of eliminations from silanes, halodisilanes and germanes in the gas, r²SCAN+rVV10 with zero-point terms was off by 0.18 eV on average (8%), and missed our mark on the changes between like reactions (0.28 eV off, or about 100% of their mean size). On those molecules ωB97M-V (7%) and CCSD(T) (5%) met our marks. The highest step of one atom's removal didn't predict the measured activation energies of eight whole etches of Si and SiO₂, and missed our mark. Three of those, all by halogens or their atoms, had a stage for which no path to a stable product was found, and the other five were off by 0.8 eV on average (about 80%).", "In a random 44 steps with a whole barrier, a harder search from another seed moved that by a mean 0.04 eV (3%), and lowered no highest saddle by over 0.05 eV, but in two it found only a barrier 0.3 or 0.5 eV (5 or 48%) higher. Of eight with a partial or stray path, it lowered one by 1.05 eV (75% of those barriers' mean). Of 11 with no barrier, it gave a saddle in one. ", "Energies are electronic ones, extrapolated to no smearing, with no zero-point, thermal or entropy terms and no spin–orbit coupling. They hold for this slab and coverage, and the slab's size wasn't varied for this case."], "doubts": ["In this step both of the molecule's halves form new bonds. A step in which one atom is taken and the rest escapes as a radical wasn't searched, and may be easier.", "This is the flat monohydride, whereas a wafer that was last cleaned in HF is rougher and richer in H."], "reacting_bonds": {"mechanism_searched": "The reacting Ge atom gains F, and the Si atom from which it parts gains F.", "where_the_product's_search_began": "directly", "bonds_to_form": ["Ge49–F81", "Si41–F82"], "bonds_to_break": ["F81–F82", "Ge49–Si41"]}, "outcome": "No path for this step was found, so the barrier is unknown. The search ended thus: “The search with the potential found no path.” The product is the lowest that a separate search with the potential found, relaxed by DFT. That was the first search's, and a lower one was then found.", "values": [{"quantity": "barrier", "definition": "No path was found.", "eV": null}, {"quantity": "reaction energy", "definition": "The energy of the surface after the step less that of the reactants apart. It's negative where the step releases energy.", "eV": {"r²SCAN+rVV10": -6.07, "HSE06-D3(BJ)": -5.83, "rev-vdW-DF2": -5.79, "RPBE": -5.26, "ωB97M-V": -6.11}, "agreement": "The slab's 4 methods with dispersion agree on the sign, and span 0.32 eV, or 5% of r²SCAN+rVV10's value. RPBE, without dispersion, has the same sign as r²SCAN+rVV10.", "zero_point_term_to_add_eV": {"r²SCAN+rVV10": 0.06}}, {"quantity": "reaction energy to the lowest product found", "definition": "The same equation's energy, to the lowest product found, which was built from another form of it by exchanging the places of unlike groups on one or two atoms, and relaxed by DFT. No path to that product was calculated. This case's series take this value. Its route or site: directly. In it Si41 is bonded to F82, Si34, Si50 and Si37; Ge49 is bonded to H73, F81, Si52 and Si48; F81 is bonded to Ge49; F82 is bonded to Si41.", "eV": {"r²SCAN+rVV10": -6.29, "HSE06-D3(BJ)": -6.03, "rev-vdW-DF2": -6.0, "RPBE": -5.41, "ωB97M-V": -6.37}, "agreement": "The slab's 4 methods with dispersion agree on the sign, and span 0.37 eV, or 6% of r²SCAN+rVV10's value. RPBE, without dispersion, has the same sign as r²SCAN+rVV10."}], "states": {"about": "All of these are r²SCAN+rVV10's, unless a key names another method. An atom's number is its place in the cell, and a bonded neighbour is any atom within about 1.3 times the sum of the covalent radii, which at a saddle can be a mere contact. Energies count from the surface before the step, with any arriving gas far away. Stiff vibrations are the harmonic ones above 1300 cm⁻¹, of the atoms around the reacting bonds alone. Bader's charges are left out where their basins were doubtful, and on a slab with covalent bonds between like atoms, where their signs can mislead. Löwdin's are on another scale, and are too positive by the electrons that their orbitals miss, as their mean shows. A slab's gap and edges are those of the whole thin slab at its k-points, surface states and underside included, so they aren't the material's own. Those points omit Γ, so they can overstate even the slab's gap, and serve only to compare states. Where a molecule has no bound empty level, its LUMO is a state of its box. The dipole is the whole cell's, and is positive where its positive end is on top.", "in_order": [{"state": "the surface before the step", "is": "a minimum", "lengths_Å": {"Ge49–Si41": 2.39}, "stiff_vibrations_per_cm": [2065, 2159, 2161], "bonded_neighbours_Å": {"Si41": "Si37 2.35, Si50 2.35, Si34 2.38, Ge49 2.39", "Ge49": "H73 1.54, Si48 2.39, Si41 2.39, Si52 2.45"}, "loewdin_charges_e": {"Si41": 0.04, "Ge49": 0.03, "mean of all atoms": 0.04}, "gap_eV": {"r²SCAN+rVV10": 1.7, "HSE06-D3(BJ)": 2.12}, "band_edges_from_the_vacuum_eV": {"r²SCAN+rVV10": {"highest_filled": -5.23, "lowest_empty": -3.53}, "HSE06-D3(BJ)": {"highest_filled": -5.47, "lowest_empty": -3.34}}, "dipole_e_Å": 0.04}, {"state": "the arriving gas", "is": "a molecule of F₂", "lengths_Å": {"F81–F82": 1.4}, "bonded_neighbours_Å": {"F81": "F82 1.40", "F82": "F81 1.40"}, "loewdin_charges_e": {"F81": 0.02, "F82": 0.02, "mean of all atoms": 0.02}, "homo_lumo_gap_eV": {"r²SCAN+rVV10": 4.73, "HSE06-D3(BJ)": 7.19}}, {"state": "the surface after the step", "is": "a minimum", "energy_eV": -6.07, "lengths_Å": {"Ge49–F81": 1.75, "Si41–F82": 1.63, "F81–F82": 2.5, "Ge49–Si41": 3.84}, "stiff_vibrations_per_cm": [2028, 2156, 2184], "bonded_neighbours_Å": {"Si41": "F82 1.63, Si34 2.33, Si50 2.35, Si37 2.36", "Ge49": "H73 1.55, F81 1.75, Si52 2.42, Si48 2.48", "F81": "Ge49 1.75", "F82": "Si41 1.63"}, "loewdin_charges_e": {"Si41": 0.64, "Ge49": 0.65, "F81": -0.49, "F82": -0.47, "mean of all atoms": 0.04}, "gap_eV": {"r²SCAN+rVV10": 1.84, "HSE06-D3(BJ)": 2.28}, "band_edges_from_the_vacuum_eV": {"r²SCAN+rVV10": {"highest_filled": -5.65, "lowest_empty": -3.81}, "HSE06-D3(BJ)": {"highest_filled": -5.91, "lowest_empty": -3.63}}, "dipole_e_Å": -0.21}]}, "structures": {"about": "Positions in Å of the reacting groups and the atoms that hold them, with the vacuum along +z. The minima and saddles are r²SCAN+rVV10's. The slab is periodic in its plane, so two bonded atoms may be printed a cell apart.", "the surface before the step": "Si34 2.72 8.16 12.48; Si37 5.44 5.44 12.24; Si41 4.17 6.74 13.72; Si48 1.42 3.99 13.72; Ge49 3.22 4.93 14.98; Si50 5.95 7.66 14.94; Si52 4.95 3.20 14.95; H73 2.83 5.32 16.41", "the surface after the step": "Si34 2.73 8.28 12.34; Si37 5.37 5.42 12.28; Si41 4.17 6.95 13.60; Si48 1.45 3.90 13.90; Ge49 3.08 3.97 15.77; Si50 5.94 7.67 14.96; Si52 5.13 2.92 15.04; H73 2.50 3.00 16.83; F81 3.39 5.36 16.80; F82 2.99 6.28 14.51"}, "run_times": ["r²SCAN+rVV10 relaxation, with the learned potential PET-MAD choosing the steps, 6 runs (80 to 82 atoms): 27 to 76 s each on 16 vCPUs (AMD EPYC, AMD EPYC 9755, Intel Xeon).", "r²SCAN+rVV10 single point, with a search for lower electronic states, 8 runs (80 to 82 atoms): 51 to 215 s each on 16 vCPUs (AMD EPYC, Intel Xeon, Intel Xeon Platinum 8488C).", "search for the step's paths with the learned potential PET-MAD and D3(BJ), 2 runs (82 atoms): 285 to 3,754 s each on 16 vCPUs (AMD EPYC).", "starts for a second search with the learned potential PET-MAD and D3(BJ), 2 runs (82 atoms): 161 to 229 s each on 8 vCPUs (AMD EPYC, Intel Xeon).", "searches for saddles and their ends with a learned potential, and not DFT, 2 runs (82 atoms): 84 to 292 s each on one shared H100.", "search for the lowest product with the learned potential PET-MAD and D3(BJ) (82 atoms): 132 s on 16 vCPUs (AMD EPYC).", "r²SCAN+rVV10 relaxation of a molecule in the DFT code, with the learned potential PET-MAD choosing the steps (2 atoms): 16 s on 8 vCPUs (AMD EPYC).", "r²SCAN+rVV10 single point of a molecule in the DFT code, with a search for lower electronic states (2 atoms): 18 s on 8 vCPUs (AMD EPYC).", "rev-vdW-DF2 single point of a molecule in the DFT code, with a search for lower electronic states (2 atoms): 8 s on 8 vCPUs (AMD EPYC).", "RPBE single point of a molecule in the DFT code, with a search for lower electronic states (2 atoms): 5 s on 8 vCPUs (AMD EPYC).", "HSE06-D3(BJ) single point of a molecule in the DFT code, with a search for lower electronic states (2 atoms): 14 s on 8 vCPUs (AMD EPYC).", "ωB97M-V single point of a molecule in the DFT code, with a search for lower electronic states (2 atoms): 33 s on 8 vCPUs (AMD EPYC).", "rev-vdW-DF2 single point, with a search for lower electronic states, 5 runs (80 to 82 atoms): 28 to 59 s each on 16 vCPUs (AMD EPYC, Intel Xeon, Intel Xeon 6975P-C).", "RPBE single point, with a search for lower electronic states, 5 runs (80 to 82 atoms): 27 to 77 s each on 16 vCPUs (AMD EPYC, AMD EPYC 9755, Intel Xeon).", "HSE06-D3(BJ) single point, with a search for lower electronic states, 3 runs (80 to 82 atoms): 13 to 18 s each on one H200.", "ωB97M-V single point, with a search for lower electronic states, 3 runs (80 to 82 atoms): 32 to 36 s each on one H200.", "r²SCAN+rVV10 force constants by finite differences in the DFT code, 4 runs (80 to 82 atoms): 870 to 1,267 s each on 16 vCPUs (AMD EPYC 9755, Intel Xeon 6975P-C).", "r²SCAN+rVV10 force constants by finite differences in the DFT code (2 atoms): 20 s on 8 vCPUs (AMD EPYC).", "r²SCAN+rVV10 search for saddles and their ends in the DFT code, with the learned potential PET-MAD choosing the steps (82 atoms): 329 s on 16 vCPUs (AMD EPYC).", "HSE06-D3(BJ) single point, with a search for lower electronic states (82 atoms): 226 s on 16 vCPUs (AMD EPYC).", "ωB97M-V single point, with a search for lower electronic states (82 atoms): 840 s on 16 vCPUs (AMD EPYC).", "search for open lines to the bond with the learned potential PET-MAD and D3(BJ) (82 atoms): 390 s on 16 vCPUs (AMD EPYC).", "r²SCAN+rVV10 search for a direct attack in the DFT code, with the learned potential PET-MAD choosing the steps (82 atoms): 524 s on 16 vCPUs (Intel Xeon).", "search for an intact product with the learned potential PET-MAD and D3(BJ) (82 atoms): 338 s on 16 vCPUs (AMD EPYC).", "HSE06-D3(BJ) single point, with a search for lower electronic states (82 atoms): 15 s on one H100.", "ωB97M-V single point, with a search for lower electronic states (82 atoms): 33 s on one H100."]}